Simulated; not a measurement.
{"formula": "CoReF6", "space_group": "R-3", "property": "refractive index and optical absorption", "method": {"name": "r²SCAN+U by independent particles, moved to HSE06's gap, without excitons, local fields, phonons or spin–orbit coupling", "program": "dft", "known_error": "We have no test on magnets, and in our tests on 54 other crystals with direct gaps over 1.2 eV, it missed the refractive index measured below the gap by 3% on average."}, "notes": ["In a magnet one shift for all transitions is crude, and those within an ion's own shell, which colour many such crystals, are missing. If p, d or f levels of Re form a band edge, spin–orbit coupling mixes them, which can brighten a weak or forbidden transition, though not one that parity forbids.", "Spin–orbit coupling, which is left out, may change the gap and this spectrum.", "The onsets share the error of HSE06's gap. In our tests on 44 magnetic insulators of 3d metals, HSE06 missed the measured gap, mostly an edge of absorption, by 0.7 eV on average, and was usually too wide.", "Coordinates of k are in the reciprocal axes of the conventional cell.", "The remaining notes are on the crystal's structure and ground state.", "With spin–orbit coupling a gap in r²SCAN+U is usually too narrow, so it needn't be nearer the real one than the gap without.", "The magnetic orders were compared without spin–orbit coupling, which is strong on Re, and can change which is lowest.", "r²SCAN+U can choose the wrong magnetic order, or give one to a crystal that really has none."], "caution": "The crystal's structure or ground state is in some doubt; see the notes after the results.", "values": {"refractive_index_at_long_wavelengths": 1.61, "electronic_permittivity": 2.58, "refractive_index_at_589_nm": 1.63, "refractive_index_at_589_nm_by_polarisation": {"across c": 1.62, "along c": 1.63}, "birefringence_at_long_wavelengths": 0.008, "birefringence_at_589_nm": 0.01, "abbe_number": 45, "onset_of_direct_absorption_at_1_per_μm_eV": 4.46, "onset_above_band_gap_eV": 0.48, "onset_of_direct_absorption_at_10_per_μm_eV": 4.49, "direct_absorption_at_589_nm_per_μm": 0, "efficiency_of_an_ideal_solar_cell_0.5_μm_thick_by_direct_absorption_percent": 0.0}, "structure": {"cell": {"a": 5.101, "c": 13.812}, "sites": [["Co", "3a", 0, 0, 0], ["Re", "3b", 0, 0, 0.5], ["F", "18f", 0.0083, 0.3665, 0.2487]], "relaxed_in": "r²SCAN+U (U = 2.3 eV on Co)", "starting_structure": "a calculated one, made by putting other elements into a structure from the Materials Project or the Crystallography Open Database and relaxing it with the learned potential PET-OMat"}, "ground_state": {"method": "r²SCAN+U", "program": "dft", "energy_above_hull_meV_per_atom": 0, "magnetic_order": "ferrimagnetic"}, "notes_on_the_results": {"notes": ["Every transition is moved up by 1.63 eV, which makes the least direct gap 4.46 eV, as in HSE06. The band gap in HSE06 is 3.97 eV, and without a phonon or the flip of a spin nothing is absorbed between the two.", "The transition across r²SCAN+U's least direct gap, at the zone-boundary point k = (0, 0.5, 1), is forbidden or nearly so: its Kane energy 2|p|²/m is under 0.01 eV. No transition at that point up to 3.0 eV higher has a mean Kane energy of 1 eV. But absorption is strong just above that gap, so the transition across the least direct gap doesn't describe the edge.", "Up to 11 eV, the mean ε₂, smoothed by 0.1 eV, has 7 peaks, of which the lowest in energy and the most prominent are 0.77 at 4.6 eV, 0.78 at 5.7 eV, 1.4 at 6.7 eV and 3.1 at 8.7 eV.", "The remaining notes are on the crystal's structure and ground state.", "The crystal has moments on Re, which has no U, and in our tests on such compounds the gap in r²SCAN+U was typically a third of HSE06's."]}, "run_times": {"this_property": ["HSE06 single point with band energies (8 atoms, 4×4×4 k-mesh, bands at 1 k-point, spin-polarised): 8 s on 16 vCPUs (AMD EPYC).", "r²SCAN+U single point with independent-particle optics (8 atoms, 432 k-points, 71 bands, k·p interpolation between the k-points, spin-polarised): 2.4 min on 4 vCPUs (Intel Xeon).", "r²SCAN+U single point with independent-particle optics (8 atoms, 432 k-points, 1 k-point for the optics, 23 empty bands, spin-polarised): 92 s on 4 vCPUs (Intel Xeon).", "Together these used 18 vCPU-minutes."]}}